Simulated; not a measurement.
{"material": "amorphous Hf oxynitride with 39% N", "nominal_atomic_percent": {"Hf": 37.4, "N": 24.41, "O": 38.18}, "how_its_cells_were_made": "The learned potential PET-MAD-S 1.6 cooled 6 melts of about 98 atoms (starting temperature 4300 to 4500 K) at 94 to 300 K/ps, with its pressure corrected to DFT's, to 45% of their starting temperature, and then to 300 K in a few ps. VASP, in r²SCAN+rVV10 without spin, then relaxed each glass's atoms and volume at 0 K. Springs kept the hot anions from pairing. So fast a quench leaves more disorder than a real glass has, and the composition may really crystallise or unmix.", "cell": "Number 4 of 6. One cell's values scatter about the glass's.", "atoms_in_the_cell": {"Hf": 36, "N": 24, "O": 36}, "structure": {"method": "A learned potential's quench, last relaxed in r²SCAN+rVV10 by our DFT code.", "cubic_cell_side_angstrom": 10.586, "positions_angstrom": {"Hf": [[0.33, 4.82, 0.49], [5.47, 7.23, 2.53], [6.09, 2.35, 1.87], [1.94, 10.14, 7.46], [3.36, 4.54, 10.51], [8.55, 0.33, 6.69], [0.07, 7.52, 9.55], [7.61, 5.28, 0.35], [7.35, 5.52, 4.24], [0.76, 2.85, 5.77], [7.05, 10.07, 3.8], [5.35, 2.37, 4.88], [5.81, 4.7, 7.94], [2.4, 8.24, 4.66], [3.37, 2.86, 7.47], [10.22, 8.04, 6.47], [5.19, 10.22, 7.2], [5.53, 7.45, 5.8], [3.28, 4.98, 4.76], [8.86, 4.8, 7.04], [2.37, 2.5, 2.53], [0.33, 0.3, 4.01], [1.22, 10.29, 0.93], [9.33, 2.1, 1.22], [3.82, 1.43, 10.13], [0.52, 2.02, 8.79], [6.89, 1.97, 9.3], [0.16, 5.37, 3.63], [4.55, 10.03, 1.76], [7.61, 7.69, 8.33], [2.31, 6.1, 7.74], [4.91, 7.41, 9.72], [9.8, 8.14, 2.82], [2.45, 7.13, 1.74], [8.46, 2.59, 4.1], [7.71, 9.85, 0.37]], "N": [[5.84, 0.84, 0.33], [6.69, 3.57, 3.71], [2.19, 4.41, 6.55], [7.95, 1.25, 2.51], [2.95, 0.73, 1.37], [1.76, 1.63, 7.07], [6.63, 6.0, 9.38], [2.24, 6.32, 3.65], [5.57, 8.19, 7.75], [6.95, 5.93, 6.42], [6.95, 0.49, 7.94], [0.39, 1.25, 2.07], [1.23, 8.09, 7.86], [5.07, 2.94, 8.92], [6.48, 9.15, 2.06], [1.44, 5.77, 9.66], [3.74, 8.46, 3.01], [4.03, 5.69, 8.66], [2.44, 2.85, 9.4], [9.21, 4.44, 5.04], [4.2, 6.32, 0.94], [1.98, 4.27, 1.48], [9.5, 6.58, 7.76], [9.82, 1.5, 5.23]], "O": [[3.34, 9.43, 6.19], [7.21, 1.32, 5.21], [9.04, 9.55, 4.1], [7.37, 3.28, 0.51], [6.81, 7.66, 4.16], [4.84, 3.98, 6.19], [0.88, 9.6, 5.62], [9.33, 6.11, 10.56], [8.41, 8.91, 6.69], [1.37, 3.83, 4.07], [9.45, 9.32, 1.31], [1.32, 0.26, 9.64], [4.49, 1.43, 6.38], [8.9, 6.44, 3.31], [5.11, 5.96, 4.17], [1.89, 1.42, 4.31], [3.86, 3.22, 3.79], [5.33, 0.92, 3.26], [4.05, 8.93, 0.19], [9.62, 3.9, 2.27], [8.62, 1.0, 10.24], [1.33, 8.33, 0.38], [9.02, 8.74, 9.41], [3.7, 0.11, 8.54], [0.36, 6.52, 1.91], [4.3, 3.04, 1.08], [7.6, 3.6, 8.14], [3.45, 6.85, 5.97], [1.07, 9.09, 2.99], [6.67, 8.39, 10.1], [10.12, 0.41, 7.82], [10.26, 3.37, 7.48], [5.89, 9.56, 5.4], [6.82, 5.83, 2.03], [10.17, 3.17, 10.22], [0.24, 7.19, 4.8]]}}, "density": {"method": "The volume that VASP's r²SCAN+rVV10 gave after the learned potential's quench.", "known_error": "It was 4% from the measured density (root mean square) in 45 oxide glasses and dense films.", "g_per_cm3": 10.3}, "thermal_conductivity": {"method": "Calculated by the harmonic theory of Allen and Feldman, in r²SCAN+rVV10 without spin, by our plane-wave PAW DFT code. That relaxed the cell's atoms again at its volume, to 0.003 eV/Å, and found its force constants by perturbation theory, at 500 eV and Γ. They were interpolated to 4×4×4 wavevectors, with the long-ranged forces of the Born charges. A mode's diffusivity sums its couplings to the others by the heat flux, and we gave that sum's delta function a Gaussian's standard deviation of 1.2 meV, which is four spacings of the lower half of the modes. The modes have Bose–Einstein statistics, and the structure is frozen at every temperature. Anharmonicity, the long free paths of sound waves, any electrons' heat and a film's interfaces are left out.", "known_error": "It usually reads low, and it failed its check on films. For about 55 bulk oxide glasses at room temperature, it gave a median 0.8 of the measured value, and 0.65 to 1.1 for eight in ten. About a quarter of those were measured as diffusivities, which we multiplied by our own heat capacities. For 19 oxide and nitride films the median was 0.8 too, but that range was 0.5 to 1.6, and it predicted the changes between one laboratory's films no better than assuming none. In–Zn and In–Ga–Zn oxides read 0.45 to 0.75, and no oxide of Hf or Zr could be checked. Other temperatures are nearly unchecked, and the cold values can be much lower still, as Si₃N₄'s was at 100 K.", "at_300_k_w_per_m_k": 0.838, "along_x_y_and_z_at_300_k_w_per_m_k": [0.845, 0.845, 0.824], "by_temperature_w_per_m_k": {"100 K": 0.423, "150 K": 0.573, "200 K": 0.689, "250 K": 0.775, "300 K": 0.838, "400 K": 0.918, "500 K": 0.962, "600 K": 0.989}}, "dielectric_response": {"method": "Perturbation theory in r²SCAN+rVV10 by our DFT code, on a shifted 2×2×2 mesh, with the ions' part from the harmonic modes at Γ. One soft mode can dominate that part in a cell.", "known_error": "These weren't themselves checked against measurements. In 356 oxide cells both constants were a median 2% above those of a method in VASP, whose static constant erred by about 25% against measured oxides. That one was 1.6 to 1.8 times too high for five of nine films with much La or Zr, and only 0.4 to 0.6 of the four highest measured constants, those of Nb₂O₅, SrTa₂O₆, LaLuO₃ and a bismuth borate.", "electronic_dielectric_constant": 5.91, "static_dielectric_constant": 28.0, "mean_born_charges_e": {"Hf": 5.0, "N": -3.39, "O": -2.75}}, "notes_on_the_results": {"remarks": ["3 of the 6 melts showed Bragg peaks at first, and ended amorphous only when cooled again, faster."]}, "run_times": ["r²SCAN+rVV10 relaxation, perturbation theory with a field and Allen–Feldman sums in our DFT code (96 atoms): 854 s on 16 vCPUs (AMD EPYC)."]}